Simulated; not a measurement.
{"material": "amorphous Al₅₆Si₄₄ oxynitride with 44% N", "nominal_atomic_percent": {"Al": 23.24, "N": 25.74, "O": 32.76, "Si": 18.26}, "how_its_cells_were_made": "The learned potential PET-MAD-S 1.6 cooled 6 melts of about 100 atoms (starting temperature 3600 to 4200 K) at 80 to 91 K/ps, with its pressure corrected to DFT's, to 45% of their starting temperature, and then to 300 K in a few ps. VASP, in r²SCAN+rVV10 without spin, then relaxed each glass's atoms and volume at 0 K. Springs kept the hot anions from pairing. So fast a quench leaves more disorder than a real glass has, and the composition may really crystallise or unmix.", "cell": "Number 2 of 6. One cell's values scatter about the glass's.", "atoms_in_the_cell": {"Al": 23, "N": 25, "O": 33, "Si": 18}, "structure": {"method": "A learned potential's quench, last relaxed in r²SCAN+rVV10 by our DFT code.", "cubic_cell_side_angstrom": 10.323, "positions_angstrom": {"Al": [[9.16, 9.98, 0.53], [8.74, 6.91, 10.1], [4.42, 3.79, 7.5], [2.45, 3.09, 4.86], [2.13, 8.31, 3.22], [1.76, 4.3, 8.07], [9.99, 7.36, 2.36], [4.19, 6.22, 6.81], [1.11, 7.24, 8.79], [7.7, 2.05, 5.68], [6.45, 1.81, 8.79], [9.26, 2.89, 7.93], [6.92, 4.58, 5.66], [3.43, 7.55, 0.71], [6.51, 4.55, 0.41], [3.8, 0.49, 2.01], [9.33, 4.69, 1.7], [5.57, 3.37, 3.52], [0.17, 0.57, 8.86], [1.39, 5.27, 0.6], [3.06, 1.69, 8.21], [4.71, 2.5, 0.4], [1.29, 2.26, 0.39]], "N": [[8.69, 8.28, 1.22], [6.76, 2.68, 0.11], [4.71, 2.51, 8.75], [4.83, 8.17, 10.11], [5.44, 7.36, 7.47], [10.16, 4.42, 7.23], [3.04, 9.13, 1.8], [2.95, 5.83, 1.24], [0.32, 6.72, 5.77], [7.86, 5.98, 6.48], [9.04, 9.88, 9.03], [0.73, 0.38, 0.36], [1.41, 0.48, 7.48], [0.89, 4.13, 4.61], [7.77, 8.76, 6.67], [2.18, 8.03, 7.52], [1.93, 1.27, 4.82], [9.83, 2.0, 6.26], [7.42, 0.46, 4.84], [3.38, 10.3, 9.05], [6.32, 10.27, 8.78], [9.68, 6.98, 8.5], [5.14, 4.04, 1.67], [4.42, 0.51, 3.82], [2.36, 8.87, 4.87]], "O": [[6.78, 7.02, 2.43], [3.67, 3.85, 3.69], [8.45, 3.7, 5.18], [6.4, 4.98, 3.97], [8.51, 8.47, 3.87], [6.08, 7.41, 4.96], [7.56, 2.46, 7.52], [8.36, 0.8, 1.5], [1.39, 5.54, 9.24], [3.36, 5.13, 7.93], [4.39, 6.38, 3.17], [8.1, 5.34, 0.49], [0.6, 3.78, 1.15], [1.32, 6.74, 3.33], [6.15, 2.84, 5.17], [6.34, 1.86, 2.74], [0.65, 8.86, 2.29], [1.73, 8.06, 10.26], [3.0, 1.97, 1.22], [5.33, 4.84, 6.45], [2.04, 2.86, 9.15], [10.28, 6.25, 0.98], [8.35, 3.36, 2.23], [9.94, 2.21, 9.32], [5.0, 0.6, 0.69], [3.77, 10.29, 6.5], [7.31, 7.78, 9.2], [10.01, 9.87, 5.46], [9.46, 5.77, 3.27], [2.92, 3.02, 6.68], [6.42, 9.55, 2.65], [3.0, 6.39, 5.56], [5.75, 5.62, 9.59]], "Si": [[1.91, 7.55, 5.9], [0.46, 5.76, 4.33], [6.15, 0.45, 3.7], [7.56, 2.16, 1.53], [0.66, 0.78, 5.92], [2.73, 9.63, 7.66], [8.45, 9.46, 5.24], [4.91, 9.86, 9.68], [5.75, 7.15, 9.11], [7.57, 8.43, 2.48], [6.82, 7.35, 6.46], [1.54, 9.37, 0.95], [7.65, 9.27, 8.35], [3.9, 5.02, 2.35], [10.01, 3.59, 5.67], [3.19, 0.07, 4.96], [5.91, 6.49, 3.67], [9.49, 6.15, 7.06]]}}, "density": {"method": "The volume that VASP's r²SCAN+rVV10 gave after the learned potential's quench.", "known_error": "It was 4% from the measured density (root mean square) in 45 oxide glasses and dense films.", "g_per_cm3": 3.03}, "thermal_conductivity": {"method": "Calculated by the harmonic theory of Allen and Feldman, in r²SCAN+rVV10 without spin, by our plane-wave PAW DFT code. That relaxed the cell's atoms again at its volume, to 0.003 eV/Å, and found its force constants by perturbation theory, at 500 eV and Γ. They were interpolated to 4×4×4 wavevectors, with the long-ranged forces of the Born charges. A mode's diffusivity sums its couplings to the others by the heat flux, and we gave that sum's delta function a Gaussian's standard deviation of 1.7 meV, which is four spacings of the lower half of the modes. The modes have Bose–Einstein statistics, and the structure is frozen at every temperature. Anharmonicity, the long free paths of sound waves, any electrons' heat and a film's interfaces are left out.", "known_error": "It usually reads low, and it failed its check on films. For about 55 bulk oxide glasses at room temperature, it gave a median 0.8 of the measured value, and 0.65 to 1.1 for eight in ten. About a quarter of those were measured as diffusivities, which we multiplied by our own heat capacities. For 19 oxide and nitride films the median was 0.8 too, but that range was 0.5 to 1.6, and it predicted the changes between one laboratory's films no better than assuming none. In–Zn and In–Ga–Zn oxides read 0.45 to 0.75, and no oxide of Hf or Zr could be checked. Other temperatures are nearly unchecked, and the cold values can be much lower still, as Si₃N₄'s was at 100 K.", "cautions": ["Some of these results are doubtful; see the notes after them."], "at_300_k_w_per_m_k": 1.33, "along_x_y_and_z_at_300_k_w_per_m_k": [1.33, 1.42, 1.23], "by_temperature_w_per_m_k": {"100 K": 0.497, "150 K": 0.797, "200 K": 1.03, "250 K": 1.2, "300 K": 1.33, "400 K": 1.5, "500 K": 1.59, "600 K": 1.66}, "notes_on_the_results": {"cautions": ["In this cell, halving or doubling the Gaussian changes the value at 100 K by 11%."]}}, "dielectric_response": {"method": "Perturbation theory in r²SCAN+rVV10 by our DFT code, on a shifted 2×2×2 mesh, with the ions' part from the harmonic modes at Γ. One soft mode can dominate that part in a cell.", "known_error": "These weren't themselves checked against measurements. In 356 oxide cells both constants were a median 2% above those of a method in VASP, whose static constant erred by about 25% against measured oxides. That one was 1.6 to 1.8 times too high for five of nine films with much La or Zr, and only 0.4 to 0.6 of the four highest measured constants, those of Nb₂O₅, SrTa₂O₆, LaLuO₃ and a bismuth borate.", "electronic_dielectric_constant": 3.3, "static_dielectric_constant": 7.96, "mean_born_charges_e": {"Al": 2.77, "N": -2.26, "O": -1.94, "Si": 3.17}}, "run_times": ["r²SCAN+rVV10 relaxation, perturbation theory with a field and Allen–Feldman sums in our DFT code (99 atoms): 325 s on 16 vCPUs (AMD EPYC)."]}